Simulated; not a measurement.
{"formula": "CuAu7Al2", "space_group": "I4/mmm", "property": "orbital make-up of the electronic states", "method": {"name": "r²SCAN, with Löwdin's projections of the states", "program": "our DFT code", "known_error": "In our tests on 61 crystals, our DFT code and VASP agreed within 0.05 eV on a centre and 1 point on a share nine times in ten, but another choice of orbitals often changes a share by 10 to 60% of itself, and typically moves a centre by 0.1 eV, or by 0.3 for an early metal's d and 0.7 for a metal's p."}, "notes": ["Our DFT code projects the states on free atoms' orbitals, made orthogonal by Löwdin's method, and our own script averages over energy, so counts and shares are approximate.", "A shell's centre is the mean energy of the middle 80% of its filled states, over all its element's atoms, and its marks are the means around their 10% and 90% points. Its count includes its share of the bonds, so a formally empty shell has one too.", "Energies are from the Fermi level, and states are counted down to −12 eV, or −17 for Al 3p. A shell may have gaps between its marks, so its centre is a mean and needn't be a level. Weight in a distant band can pull a mark far out, and the centre too.", "Densities of states are of both spins, and are converged to about 5%, except beside narrow peaks and in dips. Those at the Fermi level are averaged over about 0.1 eV, so beside a steep edge they take in its tail.", "These states are calculated without spin–orbit coupling, which would split Au 5d."], "caution": "Some of these results are doubtful; see the notes after them.", "structure": {"cell": {"a": 4.2, "c": 19.859}, "sites": [["Cu", "2a", 0, 0, 0], ["Au", "2b", 0, 0, 0.5], ["Au", "4d", 0, 0.5, 0.25], ["Au", "8g", 0, 0.5, 0.0958], ["Al", "4e", 0, 0, 0.3278]], "relaxed_in": "r²SCAN", "starting_structure": "a calculated one from the Alexandria database"}, "values": {"filled_shells": {"Cu 3d": {"electrons_per_atom": 9.8, "centre_eV": -2.17, "lower_mark_eV": -3.8, "upper_mark_eV": -1.7}, "Au 5d": {"electrons_per_atom": 9.7, "centre_eV": -4.88, "lower_mark_eV": -6.6, "upper_mark_eV": -3.0}, "Al 3p": {"electrons_per_atom": 2.5, "centre_eV": -4.24, "lower_mark_eV": -7.5, "upper_mark_eV": -0.6}}, "states_at_the_fermi_level_per_eV_per_atom": 0.31, "mean_states_per_eV_per_atom_in_ranges_from_the_fermi_level": {"−1.5 to 0 eV": 0.34, "−0.3 to 0 eV": 0.3, "0 to 0.3 eV": 0.3, "0 to 1.5 eV": 0.29}, "shares_at_the_fermi_level_percent": {"Al 3p": 30, "Au 5d": 20, "Cu 3d": 4, "the rest": 47}, "states_at_the_fermi_level_per_eV_per_atom_of_its_element": {"Cu 3d": 0.11, "Au 5d": 0.09, "Al 3p": 0.46}}, "ground_state": {"method": "r²SCAN", "program": "our DFT code", "energy_above_hull_meV_per_atom": 36, "magnetic_order": "none"}, "notes_on_the_results": {"notes": ["Within 1.5 eV of the Fermi level the density of states, per eV and atom and averaged over about 0.1 eV, is highest (0.41) at −1.35 eV. Within 1.5 eV of the Fermi level it is lowest (0.26) at +1.25 eV.", "The rest of the states lies in shells that aren't named, such as most elements' outer s, or in no orbital, as between the atoms. At the Fermi level it is so large that the named shells are a poor description. Most metals' empty p shells aren't projected on, so their neighbours' counts and shares take in part of that weight."]}, "run_times": {"this_property": ["Our DFT code, r²SCAN single point with density of states (10 atoms, 9×9×9 k-mesh, 16×16×16 k-mesh for the density of states): 22 s on 16 vCPUs (AMD EPYC)."]}}